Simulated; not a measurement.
{"formula": "Mn3Si2Te6", "space_group": "P-31c", "property": "orbital make-up of the electronic states", "method": {"name": "r²SCAN+rVV10, with Löwdin's projections of the states", "program": "our DFT code", "known_error": "In our tests on 61 crystals, our DFT code and VASP agreed within 0.05 eV on a centre and 1 point on a share nine times in ten, but another choice of orbitals often changes a share by 10 to 60% of itself, and typically moves a centre by 0.1 eV, or by 0.3 for an early metal's d and 0.7 for a metal's p."}, "notes": ["Our DFT code projects the states on free atoms' orbitals, made orthogonal by Löwdin's method, and our own script averages over energy, so counts and shares are approximate.", "A shell's centre is the mean energy of the middle 80% of its filled states, over all its element's atoms, and its marks are the means around their 10% and 90% points. Its count includes its share of the bonds, so a formally empty shell has one too.", "Energies are from the valence-band top, and states are counted down to −12 eV, or −17 for Si 3p, Te 5s and Te 5p. A shell may have gaps between its marks, so its centre is a mean and needn't be a level. Weight in a distant band can pull a mark far out, and the centre too.", "The shares of the highest filled and the lowest empty state are means over any states that are degenerate with them. Those within 0.3 eV can differ, since a flatter band nearby can outweigh that state.", "The rest of the states lies in shells that aren't named, such as most elements' outer s, or in no orbital, as between the atoms. Most metals' empty p shells aren't projected on, so their neighbours' counts and shares take in part of that weight.", "These states are calculated without spin–orbit coupling, which would split Te 5p.", "The remaining notes are on the crystal's structure and ground state.", "A crystal with this formula and space group has been made, but this one began from another, predicted structure, and needn't have the same arrangement of atoms.", "Without a U, the gap in r²SCAN+rVV10 of a compound with moments on an open d shell can be several times too narrow.", "r²SCAN+rVV10 can choose the wrong magnetic order, or give one to a crystal that really has none."], "values": {"filled_shells": {"Mn 3d": {"electrons_per_atom": 5.4, "centre_eV": -3.33, "lower_mark_eV": -4.3, "upper_mark_eV": -1.4}, "Si 3p": {"electrons_per_atom": 2.5, "centre_eV": null, "lower_mark_eV": null, "upper_mark_eV": -1.9}, "Te 5s": {"electrons_per_atom": 1.8, "centre_eV": -11.31, "lower_mark_eV": -12.4, "upper_mark_eV": -6.9}, "Te 5p": {"electrons_per_atom": 4.6, "centre_eV": -2.79, "lower_mark_eV": -5.4, "upper_mark_eV": -0.7}}, "shares_within_0.3_eV_of_the_valence_band_top_percent": {"Te 5p": 74, "Mn 3d": 18, "Si 3p": 3, "Te 5s": 1, "the rest": 4}, "shares_within_0.3_eV_of_the_conduction_band_bottom_percent": {"Mn 3d": 45, "Te 5p": 22, "Si 3p": 7, "Te 5s": 2, "the rest": 24}, "shares_of_the_highest_filled_state_percent": {"Te 5p": 73, "Mn 3d": 19, "Si 3p": 5, "Te 5s": 1, "the rest": 3}, "shares_of_the_lowest_empty_state_percent": {"Mn 3d": 43, "Te 5p": 24, "Si 3p": 4, "Te 5s": 2, "the rest": 28}, "other_spins_edge_below_the_valence_band_top_eV": 0.18, "other_spins_edge_above_the_conduction_band_bottom_eV": 0.65, "top_and_bottom_have_opposite_spins": true}, "structure": {"cell": {"a": 7.08, "c": 13.991}, "sites": [["Mn", "2c", "1/3", "2/3", 0.25], ["Mn", "4f", "1/3", "2/3", 0.5081], ["Si", "4e", 0, 0, 0.1656], ["Te", "12i", 0.012, 0.3516, 0.1223]], "relaxed_in": "r²SCAN+rVV10", "starting_structure": "a calculated one from the Materials Project"}, "ground_state": {"method": "r²SCAN+rVV10", "program": "our DFT code", "energy_above_hull_meV_per_atom": 30, "magnetic_order": "ferrimagnetic"}, "notes_on_the_results": {"notes": ["Part of Si 3p lies far down, among the s bands, which pull its lower mark down to −11.4 eV, and can pull its centre too, which comes out at −4.98 eV, so neither is given as a value."]}, "run_times": {"this_property": ["Our DFT code, r²SCAN+rVV10 single point with density of states (22 atoms, 75 k-points, 324-point k-mesh for the density of states, spin-polarised): 89 s on 16 vCPUs (AMD EPYC)."]}}